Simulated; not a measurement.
{"formula": "Ba2Au5Zn5", "space_group": "Amm2", "property": "relaxed structure and formation energy", "method": {"name": "r²SCAN", "program": "dft", "known_error": "On alloys and other crystals with few anions or none in our tests, it missed measured formation enthalpies by 0.05 eV per atom and volumes by 1.5% on average. Its competing phases and elements may have used any of our builds. Put on one zero, their energies agreed within 0.13 meV per atom in nine of ten, but about one magnetic run in fifty ended in another state."}, "notes": ["A learned potential took the relaxation's first steps, and DFT finished it. No distortion of lower symmetry was looked for, except any that an order of spins or orbitals brings, so the crystal may be unstable against one.", "The values with spin–orbit coupling rest on a further run, with no atom moved. All the others leave it out.", "The hull is built from a list of measured and predicted phases of these elements, in the same method. Most of those were relaxed by a learned potential and then loosely by DFT, which in a few left the potential's cell as it was.", "In our tests the cohesive energies of 22 transition metals missed by 0.4 eV per atom on average, and a compound carries its elements' errors in proportion.", "The states at the Fermi level are averaged over about 0.1 eV.", "A label such as Ba1 counts that element's sites, in the structure's order.", "The formation energy is relative to bcc Ba, fcc Au and hcp Zn.", "Our list of phases has no other structure of this formula, so none was compared."], "values": {"formation_energy_eV_per_atom": -0.537, "energy_above_hull_meV_per_atom": 0, "cohesive_energy_eV_per_atom": 2.92, "band_gap_eV": 0.0, "states_at_fermi_level_per_eV_per_atom": 0.41, "unenhanced_sommerfeld_coefficient_mJ_per_K2_per_mol_of_atoms": 0.96, "density_g_per_cm3": 10.39, "volume_Å3_per_atom": 21.13, "magnetic_order": "none", "formation_energy_with_spin_orbit_eV_per_atom": -0.543, "band_gap_with_spin_orbit_eV": 0.0, "states_at_fermi_level_with_spin_orbit_per_eV_per_atom": 0.4, "dimensions_of_bonding": 3, "is_polar": true, "nearest_neighbours_Å": {"Au–Zn": 2.59, "Ba–Au": 3.36}, "neighbours": {"Ba1": "9 Au at 3.36 to 3.83 Å, 10 Zn (2 at 3.51, 4 at 3.75 and 4 at 3.90 Å) and 2 Ba at 3.99 Å", "Ba2": "10 Au (4 at 3.42, 4 at 3.57 and 2 at 3.92 Å), 9 Zn (1 at 3.45, 4 at 3.79 and 4 at 3.80 Å) and 2 Ba at 3.99 Å", "Au1": "6 Zn (4 at 2.66 and 2 at 2.96 Å), 2 Au at 2.82 Å and 3 Ba (1 at 3.36 and 2 at 3.57 Å)", "Au2": "4 Zn (2 at 2.59 and 2 at 2.80 Å), 3 Au (1 at 2.82 and 2 at 3.13 Å) and 4 Ba (2 at 3.42, 1 at 3.55 and 1 at 3.83 Å)", "Au3": "5 Zn (3 at 2.62 and 2 at 2.78 Å), 2 Au at 3.13 Å and 4 Ba (2 at 3.40, 1 at 3.57 and 1 at 3.92 Å)", "Zn1": "4 Au (2 at 2.62 and 2 at 2.96 Å), 4 Zn at 2.69 Å and 3 Ba (1 at 3.45 and 2 at 3.51 Å)", "Zn2": "5 Au at 2.59 to 2.80 Å, 3 Zn (1 at 2.69, 1 at 2.70 and 1 at 2.76 Å) and 4 Ba at 3.75 to 3.90 Å"}, "lowest_mixture_of_other_formulas": [{"formula": "BaAu2Zn3", "space_group": "Cmcm", "share_of_atoms": 0.5, "formation_energy_eV_per_atom": -0.493, "structure_is_from": "our own calculations"}, {"formula": "BaAu3Zn2", "space_group": "Cmcm", "share_of_atoms": 0.5, "formation_energy_eV_per_atom": -0.575, "structure_is_from": "OQMD"}], "energy_above_that_mixture_meV_per_atom": -3}, "structure": {"cell": {"a": 5.454, "b": 10.854, "c": 8.568}, "sites": [["Ba", "2a", 0, 0, 0], ["Ba", "2b", 0.5, 0, 0.3396], ["Au", "2a", 0, 0, 0.608], ["Au", "4d", 0, 0.1869, 0.3791], ["Au", "4e", 0.5, 0.1811, 0.9438], ["Zn", "2b", 0.5, 0, 0.7418], ["Zn", "8f", 0.2526, 0.2052, 0.6624]], "relaxed_in": "r²SCAN", "before_relaxation": {"source": "a guess, made by putting other elements into another crystal's structure, and relaxing or resizing it with learned potentials", "space_group": "Amm2", "cell": {"a": 5.521, "b": 10.88, "c": 8.517}, "sites": [["Ba", "2a", 0, 0, 0], ["Ba", "2b", 0.5, 0, 0.3478], ["Au", "2a", 0, 0, 0.6102], ["Au", "4d", 0, 0.192, 0.3847], ["Au", "4e", 0.5, 0.182, 0.9515], ["Zn", "2b", 0.5, 0, 0.7487], ["Zn", "8f", 0.2546, 0.2014, 0.6681]]}}, "notes_on_the_results": {"notes": ["The relaxed crystal is itself among the listed phases, one built by analogy with a form of Ba₂Ag₅Al₅.", "No lower state came from starting with parallel spins."]}, "run_times": {"relaxation_and_ground_state": ["The learned potential PET-MAD, first guess at the structure, which DFT may not use (12 atoms): 21 s on 4 vCPUs (AMD EPYC).", "r²SCAN single point, 4 runs (12 atoms): from 23 s (128 k-points, light settings) to 41 s (128 k-points, spin-polarised, light settings) on 4 vCPUs (AMD EPYC), summing to 2.2 min.", "r²SCAN single point (12 atoms, 360 k-points): 24 s on 16 vCPUs (AMD EPYC).", "r²SCAN relaxation (12 atoms, 180 k-points, 6 steps): 21 s on 16 vCPUs (AMD EPYC).", "r²SCAN single point with band energies (12 atoms, 192 k-points, bands at 144 k-points): 33 s on 16 vCPUs (AMD EPYC).", "r²SCAN single point with density of states (12 atoms, 90 k-points, 720-point k-mesh for the density of states): 23 s on 16 vCPUs (AMD EPYC).", "r²SCAN+SOC single point with density of states (12 atoms, 90 k-points, 720-point k-mesh for the density of states): 76 s on 16 vCPUs (AMD EPYC).", "Together these used 57 vCPU-minutes."]}}